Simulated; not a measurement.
{"formula": "MgZn2MoN4", "space_group": "I-42m", "property": "relaxed structure and formation energy", "method": {"name": "r²SCAN", "program": "dft", "known_error": "On compounds other than oxides and halides in our tests, it missed measured formation enthalpies by 0.06 eV per atom and volumes by 1.6% on average. Its competing phases and elements may have used one too. Put on one zero, their energies agreed within 0.13 meV per atom in nine of ten, but about one magnetic run in fifty ended in another state."}, "notes": ["A learned potential took the relaxation's first steps, and DFT finished it. No distortion of lower symmetry was looked for, except any that an order of spins or orbitals brings, so the crystal may be unstable against one.", "The hull is built from a list of measured and predicted phases of these elements, in the same method. Most of those were relaxed by a learned potential and then loosely by DFT, which in a few left the potential's cell as it was.", "In our tests the cohesive energies of 22 transition metals missed by 0.4 eV per atom on average, and a compound carries its elements' errors in proportion.", "The formation energy is relative to hcp Mg, hcp Zn, bcc Mo and N₂ molecules.", "Our list of phases has no other structure of this formula, so none was compared.", "The gap in r²SCAN is typically 20 to 30% too narrow, by our tests."], "values": {"formation_energy_eV_per_atom": -0.561, "energy_above_hull_meV_per_atom": 12, "cohesive_energy_eV_per_atom": 4.24, "band_gap_eV": 2.02, "gap_is_direct": true, "least_direct_gap_eV": 2.02, "density_g_per_cm3": 5.18, "volume_Å3_per_atom": 12.3, "magnetic_order": "none", "dimensions_of_bonding": 3, "is_polar": false, "nearest_neighbours_Å": {"Mo–N": 1.86, "Zn–N": 2.03, "Mg–N": 2.09}, "neighbours": {"Mg": "4 N at 2.09 Å [MgN₄ tetrahedron, angles 105 to 118°]", "Zn": "4 N at 2.03 Å [ZnN₄ tetrahedron]", "Mo": "4 N at 1.86 Å [MoN₄ tetrahedron]", "N": "1 Mo at 1.86 Å, 2 Zn at 2.03 Å and 1 Mg at 2.09 Å"}, "shortest_distances_of_other_pairs_Å": {"Mg–Zn": 3.24, "Zn–Mo": 3.24, "Mg–Mo": 3.32, "Zn–Zn": 3.32}, "lowest_mixture_of_other_formulas": [{"formula": "Zn3MoN4", "space_group": "Pmn2_1", "share_of_atoms": 0.667, "formation_energy_eV_per_atom": -0.358, "structure_is_from": "the Materials Project"}, {"formula": "Mg3MoN4", "space_group": "Pmn2_1", "share_of_atoms": 0.333, "formation_energy_eV_per_atom": -1.0, "structure_is_from": "the Materials Project"}], "energy_above_that_mixture_meV_per_atom": 12}, "structure": {"cell": {"a": 4.69, "c": 8.945}, "sites": [["Mg", "2a", 0, 0, 0], ["Zn", "4d", 0, 0.5, 0.25], ["Mo", "2b", 0, 0, 0.5], ["N", "8i", 0.23, 0.23, 0.3803]], "relaxed_in": "r²SCAN", "before_relaxation": {"source": "a calculated one from the Alexandria database", "space_group": "I-42m", "cell": {"a": 4.738, "c": 9.057}, "sites": [["Mg", "2a", 0, 0, 0], ["Zn", "4d", 0, 0.5, 0.25], ["Mo", "2b", 0, 0, 0.5], ["N", "8i", 0.2303, 0.2303, 0.3807]]}}, "notes_on_the_results": {"notes": ["Through its 4 N, Mg shares corners with 8 Zn and 4 Mo. Through its 4 N, Zn shares corners with 4 Mg, 4 Zn (Zn–N–Zn 109°) and 4 Mo. Through its 4 N, Mo shares corners with 4 Mg and 8 Zn.", "No moments survive from a start with parallel spins.", "The band gap is direct, at the zone-boundary point k = (0, 0, 1). Here k is in the reciprocal axes of the conventional cell."]}, "run_times": {"relaxation_and_ground_state": ["The learned potential PET-MAD, first guess at the structure, which DFT may not use (8 atoms): 14 s on 4 vCPUs (AMD EPYC).", "r²SCAN single point, 2 runs (8 atoms): 9 s (432 k-points) and 11 s (5×5×5 k-mesh, spin-polarised) on 4 vCPUs (AMD EPYC).", "r²SCAN relaxation (8 atoms, 5×5×5 k-mesh, 5 steps): 10 s on 4 vCPUs (AMD EPYC).", "r²SCAN single point with band energies, 2 runs (8 atoms, 5×5×5 k-mesh): 6 s (bands at 3 k-points) and 12 s (bands at 70 k-points) on 4 vCPUs (AMD EPYC).", "Together these used 4.1 vCPU-minutes."]}}